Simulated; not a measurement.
{"series": "added O (1/2 for each (1×1) cell), on bare close-packed faces of the class: metal", "what_changes": "the material, and with it the slab's cell and thickness", "about": "These values are gathered from the members' own records, and the series may have further members that aren't given here. A pair of members is compared in the methods that have both. The methods disagree on it if two put it in opposite orders, each by more than any stated margin, and it's otherwise too close to tell if one is within that margin. Signs are counted likewise. A percentage is null where the mean size is within the margin. Agreement between methods doesn't show that they're right.", "quantities": [{"quantity": "the mean energy of 1/2 O₂(g) → O(surface), in eV", "methods_and_checks": [{"for": ["bare Ag(111), at 6.9 per nm²", "bare Al(111), at 7.3 per nm²", "bare Au(111), at 6.9 per nm²", "bare Cu(111), at 9.1 per nm²", "bare Ir(111), at 7.9 per nm²", "bare Pd(111), at 7.6 per nm²", "bare Pt(111), at 7.5 per nm²", "bare Rh(111), at 8.0 per nm²", "bare Ru(0001), at 7.9 per nm²"], "about": "r²SCAN+rVV10, on the lowest structures that a search on learned potentials and DFT's relaxations found. A mean or a change counts from the starting surface. RPBE and rev-vdW-DF2 are single points on the r²SCAN+rVV10 structures and lattice, and of those only rev-vdW-DF2 has dispersion. The cell keeps the untreated lattice, so a modified layer can be strained. Energies have no zero-point, thermal or spin–orbit terms, and none is a barrier. Against measurements, r²SCAN+rVV10 overbound atoms on metals by a mean 12% of their bonds (28% for halogens), where RPBE erred by 5%, and its shifts of levels were off by 38%. Both missed our marks."}, {"for": ["bare Co(0001), at 9.5 per nm²", "bare Ni(111), at 9.6 per nm²"], "about": "r²SCAN+rVV10, on the lowest structures that a search on learned potentials and DFT's relaxations found. A mean or a change counts from the starting surface. The cell keeps the untreated lattice, so a modified layer can be strained. Energies have no zero-point, thermal or spin–orbit terms, and none is a barrier. Against measurements, r²SCAN+rVV10 overbound atoms on metals by a mean 12% of their bonds (28% for halogens), where RPBE erred by 5%, and its shifts of levels were off by 38%. Both missed our marks."}], "members": [{"member": "bare Ag(111), at 6.9 per nm²", "note": "Back bonds broken in the cell: 18. Added atoms that lie beneath a neighbour: 4. Atoms other than H, N, O, S and halogens that lie over 1.2 Å from the starting places that they best match: 4 Ag (up to 4.8 Å; 2 lifted by over 1.5 Å, and at most 2.2). New bonds among the surface's own atoms: 4 Ag–Ag.", "r²SCAN+rVV10": -0.59, "RPBE": -0.14, "rev-vdW-DF2": -0.5}, {"member": "bare Al(111), at 7.3 per nm²", "note": "The added atoms lie on the surface, and break none of its back bonds.", "r²SCAN+rVV10": -4.89, "RPBE": -4.11, "rev-vdW-DF2": -4.68}, {"member": "bare Au(111), at 6.9 per nm²", "note": "Back bonds broken in the cell: 10. Added atoms that lie beneath a neighbour: 0. Atoms other than H, N, O, S and halogens that lie over 1.2 Å from the starting places that they best match: 2 Au (up to 1.5 Å; 2 lifted by over 1.5 Å, and at most 1.5).", "r²SCAN+rVV10": -0.19, "RPBE": 0.25, "rev-vdW-DF2": -0.17}, {"member": "bare Co(0001), at 9.5 per nm²", "note": "The added atoms lie on the surface, and break none of its back bonds. Its own record lists a doubt.", "r²SCAN+rVV10": -2.54, "RPBE": -1.81, "rev-vdW-DF2": -2.31}, {"member": "bare Cu(111), at 9.1 per nm²", "note": "Back bonds broken in the cell: 29. Added atoms that lie beneath a neighbour: 3. Atoms other than H, N, O, S and halogens that lie over 1.2 Å from the starting places that they best match: 9 Cu (up to 2.0 Å; 3 lifted by over 1.5 Å, and at most 1.9). With so many moved, another matching of the atoms could give far fewer broken and new bonds. New bonds among the surface's own atoms: 10 Cu–Cu.", "r²SCAN+rVV10": -1.7, "RPBE": -1.13, "rev-vdW-DF2": -1.58}, {"member": "bare Ir(111), at 7.9 per nm²", "note": "The added atoms lie on the surface, and break none of its back bonds.", "r²SCAN+rVV10": -1.8, "RPBE": -1.21, "rev-vdW-DF2": -1.71}, {"member": "bare Ni(111), at 9.6 per nm²", "note": "The added atoms lie on the surface, and break none of its back bonds. Its own record lists a doubt.", "r²SCAN+rVV10": -2.12, "RPBE": -1.46, "rev-vdW-DF2": -1.97}, {"member": "bare Pd(111), at 7.6 per nm²", "note": "Back bonds broken in the cell: 6. Added atoms that lie beneath a neighbour: 2. A structure with no broken back bond, and no added atom beneath a neighbour, is within 0.01 eV for each added atom, which is too near to rank. Its own record lists a doubt.", "r²SCAN+rVV10": -1.11, "RPBE": -0.54, "rev-vdW-DF2": -1.07}, {"member": "bare Pt(111), at 7.5 per nm²", "note": "Back bonds broken in the cell: 8. Added atoms that lie beneath a neighbour: 0. Atoms other than H, N, O, S and halogens that lie over 1.2 Å from the starting places that they best match: 2 Pt (up to 1.5 Å; 1 lifted by over 1.5 Å, and at most 1.5). Its own record lists a doubt.", "r²SCAN+rVV10": -1.09, "RPBE": -0.61, "rev-vdW-DF2": -1.04}, {"member": "bare Rh(111), at 8.0 per nm²", "note": "The added atoms lie on the surface, and break none of its back bonds. Its own record lists a doubt.", "r²SCAN+rVV10": -2.0, "RPBE": -1.38, "rev-vdW-DF2": -1.89}, {"member": "bare Ru(0001), at 7.9 per nm²", "note": "The added atoms lie on the surface, and break none of its back bonds.", "r²SCAN+rVV10": -2.92, "RPBE": -2.28, "rev-vdW-DF2": -2.81}], "agreement": {"margin": 0.03, "all methods": {"on_each_member's_sign": {"agree": 10, "disagree": 1}, "on_each_pair's_order": {"agree": 54, "disagree": 0, "too_close_to_tell": 1}}, "RPBE against r²SCAN+rVV10": {"on_each_member's_sign": {"agree": 10, "disagree": 1}, "on_each_pair's_order": {"agree": 54, "disagree": 0, "too_close_to_tell": 1}, "mean_difference": 0.594, "mean_absolute_difference_as_percent_of_the_mean_size": 31.2, "mean_absolute_difference_in_changes_between_members_as_percent_of_their_mean_size": 9.0}, "rev-vdW-DF2 against r²SCAN+rVV10": {"on_each_member's_sign": {"agree": 11, "disagree": 0}, "on_each_pair's_order": {"agree": 54, "disagree": 0, "too_close_to_tell": 1}, "mean_difference": 0.111, "mean_absolute_difference_as_percent_of_the_mean_size": 5.8, "mean_absolute_difference_in_changes_between_members_as_percent_of_their_mean_size": 5.3}}}, {"quantity": "the change of the work function, in eV", "methods_and_checks": [{"for": ["bare Ag(111), at 6.9 per nm²", "bare Au(111), at 6.9 per nm²", "bare Cu(111), at 9.1 per nm²", "bare Pd(111), at 7.6 per nm²", "bare Pt(111), at 7.5 per nm²"], "about": "r²SCAN+rVV10, on the lowest structures that a search on learned potentials and DFT's relaxations found. A mean or a change counts from the starting surface. RPBE and rev-vdW-DF2 are single points on the r²SCAN+rVV10 structures and lattice, and of those only rev-vdW-DF2 has dispersion. The cell keeps the untreated lattice, so a modified layer can be strained. Energies have no zero-point, thermal or spin–orbit terms, and none is a barrier. Against measurements, r²SCAN+rVV10 overbound atoms on metals by a mean 12% of their bonds (28% for halogens), where RPBE erred by 5%, and its shifts of levels were off by 38%. Both missed our marks. A rebuilt layer's shift of levels depends on the structure that its search ended in, which all the methods share. In 76 such layers a second search moved it by a mean 22% (0.24 eV) in r²SCAN+rVV10, and by up to 2 eV, with a change of sign. It moved 78 plain overlayers' shifts by a mean 4%, and seven of those by 0.05 to 0.5 eV."}, {"for": ["bare Al(111), at 7.3 per nm²", "bare Ir(111), at 7.9 per nm²", "bare Rh(111), at 8.0 per nm²", "bare Ru(0001), at 7.9 per nm²"], "about": "r²SCAN+rVV10, on the lowest structures that a search on learned potentials and DFT's relaxations found. A mean or a change counts from the starting surface. RPBE and rev-vdW-DF2 are single points on the r²SCAN+rVV10 structures and lattice, and of those only rev-vdW-DF2 has dispersion. The cell keeps the untreated lattice, so a modified layer can be strained. Energies have no zero-point, thermal or spin–orbit terms, and none is a barrier. Against measurements, r²SCAN+rVV10 overbound atoms on metals by a mean 12% of their bonds (28% for halogens), where RPBE erred by 5%, and its shifts of levels were off by 38%. Both missed our marks."}, {"for": ["bare Co(0001), at 9.5 per nm²", "bare Ni(111), at 9.6 per nm²"], "about": "r²SCAN+rVV10, on the lowest structures that a search on learned potentials and DFT's relaxations found. A mean or a change counts from the starting surface. The cell keeps the untreated lattice, so a modified layer can be strained. Energies have no zero-point, thermal or spin–orbit terms, and none is a barrier. Against measurements, r²SCAN+rVV10 overbound atoms on metals by a mean 12% of their bonds (28% for halogens), where RPBE erred by 5%, and its shifts of levels were off by 38%. Both missed our marks."}], "members": [{"member": "bare Ag(111), at 6.9 per nm²", "r²SCAN+rVV10": 0.48, "RPBE": 0.48, "rev-vdW-DF2": 0.47}, {"member": "bare Al(111), at 7.3 per nm²", "r²SCAN+rVV10": 0.09, "RPBE": 0.07, "rev-vdW-DF2": 0.15}, {"member": "bare Au(111), at 6.9 per nm²", "r²SCAN+rVV10": 1.21, "RPBE": 1.1, "rev-vdW-DF2": 1.06}, {"member": "bare Co(0001), at 9.5 per nm²", "note": "Its own record lists a doubt.", "r²SCAN+rVV10": 1.57, "RPBE": 1.32, "rev-vdW-DF2": 1.32}, {"member": "bare Cu(111), at 9.1 per nm²", "r²SCAN+rVV10": -0.14, "RPBE": -0.15, "rev-vdW-DF2": -0.07}, {"member": "bare Ir(111), at 7.9 per nm²", "r²SCAN+rVV10": 0.47, "RPBE": 0.38, "rev-vdW-DF2": 0.38}, {"member": "bare Ni(111), at 9.6 per nm²", "note": "Its own record lists a doubt.", "r²SCAN+rVV10": 1.8, "RPBE": 1.2, "rev-vdW-DF2": 1.18}, {"member": "bare Pd(111), at 7.6 per nm²", "note": "Its own record lists a doubt.", "r²SCAN+rVV10": 0.85, "RPBE": 0.72, "rev-vdW-DF2": 0.69}, {"member": "bare Pt(111), at 7.5 per nm²", "note": "Its own record lists a doubt.", "r²SCAN+rVV10": 0.51, "RPBE": 0.41, "rev-vdW-DF2": 0.39}, {"member": "bare Rh(111), at 8.0 per nm²", "note": "Its own record lists a doubt.", "r²SCAN+rVV10": 1.04, "RPBE": 0.9, "rev-vdW-DF2": 0.88}, {"member": "bare Ru(0001), at 7.9 per nm²", "r²SCAN+rVV10": 0.81, "RPBE": 0.75, "rev-vdW-DF2": 0.74}], "agreement": {"margin": 0.03, "RPBE against r²SCAN+rVV10": {"on_each_member's_sign": {"agree": 11, "disagree": 0}, "on_each_pair's_order": {"agree": 50, "disagree": 1, "too_close_to_tell": 4}, "mean_difference": -0.137, "mean_absolute_difference_as_percent_of_the_mean_size": 16.8, "mean_absolute_difference_in_changes_between_members_as_percent_of_their_mean_size": 23.2}, "rev-vdW-DF2 against r²SCAN+rVV10": {"on_each_member's_sign": {"agree": 11, "disagree": 0}, "on_each_pair's_order": {"agree": 50, "disagree": 2, "too_close_to_tell": 3}, "mean_difference": -0.136, "mean_absolute_difference_as_percent_of_the_mean_size": 19.6, "mean_absolute_difference_in_changes_between_members_as_percent_of_their_mean_size": 27.9}}}]}